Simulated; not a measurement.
{"formula": "Zr4CuSb7", "space_group": "P4bm", "property": "Mössbauer parameters", "of": {"nucleus": "121Sb"}, "method": {"name": "r²SCAN", "program": "dft", "known_error": "In our tests its isomer shifts missed 16 measured ones by 0.5 mm/s on average, and its quadrupole couplings missed 83 measured ones of various elements, three of them Sb's, by 10% in the median."}, "notes": ["The parameters are for atoms at rest. Velocities are for the γ ray of 37.13 keV. The coupling is eQVzz, for the ground level's tabulated quadrupole moment Q of −543 mb (Stone, IAEA, INDC(NDS)-0833, 2021). A site's number counts its element's sites in the structure's order.", "The isomer shift is against InSb, from the density at the nucleus by a straight line that is fitted to the measured shifts of 16 sites. In our tests that line put InSb itself at +0.47 mm/s, and not at zero. How well it ranks similar crystals hasn't been tested.", "Spin–orbit coupling is left out, which can move the gradients at and beside Sb. In our tests it moved some heavy elements' by next to nothing, and Bi's in Bi₂Se₃ by over half."], "caution": "Some of these results are doubtful; see the notes after them.", "structure": {"cell": {"a": 11.226, "c": 8.772}, "sites": [["Zr", "2a", 0, 0, 0], ["Zr", "2b", 0.5, 0, 0.0179], ["Zr", "4c", 0.2458, 0.7458, 0.008], ["Zr", "8d", 0.0046, 0.7507, 0.4804], ["Cu", "4c", 0.3743, 0.8743, 0.7408], ["Sb", "2a", 0, 0, 0.3541], ["Sb", "2b", 0.5, 0, 0.3676], ["Sb", "4c", 0.1075, 0.6075, 0.7427], ["Sb", "4c", 0.2529, 0.7529, 0.3592], ["Sb", "8d", 0.0032, 0.249, 0.1273], ["Sb", "8d", 0.1249, 0.1429, 0.7434]], "relaxed_in": "r²SCAN", "starting_structure": "a calculated one from the Materials Project"}, "values": {"sites": {"Sb1": {"isomer_shift_mm_per_s": 0.51, "quadrupole_coupling_mm_per_s": -1.54, "Vzz_1e21_V_per_m2": 3.5, "asymmetry": 0, "Vzz_axis": "along c (towards a neighbouring Zr)"}, "Sb2": {"isomer_shift_mm_per_s": 0.45, "quadrupole_coupling_mm_per_s": -2.99, "Vzz_1e21_V_per_m2": 6.83, "asymmetry": 0.45, "Vzz_axis": "along c (towards a neighbouring Zr)"}, "Sb3": {"isomer_shift_mm_per_s": 0.46, "quadrupole_coupling_mm_per_s": 10.58, "Vzz_1e21_V_per_m2": -24.1, "asymmetry": 0.61, "Vzz_axis": "at 86° to its shortest bond (to Cu)"}, "Sb4": {"isomer_shift_mm_per_s": 0.48, "quadrupole_coupling_mm_per_s": -1.68, "Vzz_1e21_V_per_m2": 3.84, "asymmetry": 0.52, "Vzz_axis": "along c (towards a neighbouring Zr)"}, "Sb5": {"isomer_shift_mm_per_s": 0.48, "quadrupole_coupling_mm_per_s": -2.22, "Vzz_1e21_V_per_m2": 5.06, "asymmetry": 0.17, "Vzz_axis": "towards a neighbouring Zr"}, "Sb6": {"isomer_shift_mm_per_s": 0.28, "quadrupole_coupling_mm_per_s": 11.97, "Vzz_1e21_V_per_m2": -27.3, "asymmetry": 0.44, "Vzz_axis": "at 89° to its shortest bond (to Cu)"}}, "mean_isomer_shift_mm_per_s": 0.42}, "ground_state": {"method": "r²SCAN", "program": "dft", "energy_above_hull_meV_per_atom": 0, "magnetic_order": "none"}, "notes_on_the_results": {"notes": ["At Sb4, a coarser mesh of k-points changes the quadrupole coupling by 0.09 mm/s.", "By Löwdin's projections, Sb2's valence shell holds 1.61 s and 3.58 p electrons, of which the p orbital along the axis of Vzz holds 1.17 electrons, and the two across it 1.21 each on average; Sb3's valence shell holds 1.61 s and 3.57 p electrons, of which the p orbital along the axis of Vzz holds 1.33 electrons, and the two across it 1.12 each on average; Sb6's valence shell holds 1.61 s and 3.49 p electrons, of which the p orbital along the axis of Vzz holds 1.34 electrons, and the two across it 1.08 each on average. These counts move charge from anions to cations, so they compare only between sites with like neighbours, and to about 0.03 electron. In our tests such counts followed large changes of a gradient, but not always those of about 10%. In a few test crystals an s electron was worth about −19 mm/s of shift, and a p electron +1."]}, "run_times": {"this_property": ["r²SCAN single point with electric field gradients, 2 runs (48 atoms): 62 s (54 k-points) and 94 s (96 k-points) on 16 vCPUs (AMD EPYC).", "r²SCAN single point (48 atoms, 96 k-points): 3.3 min on 16 vCPUs (AMD EPYC).", "Together these used 95 vCPU-minutes."]}}